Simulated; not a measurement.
{"material": "amorphous Ge₃₅Sb₆Te₅₉", "family": "selector and phase-change alloys", "design": {"base": "Te", "second": "Sb", "second_percent": 6, "third": "Ge", "third_percent": 35, "fourth": null, "fourth_percent": 0}, "nominal_atomic_percent": {"Ge": 35.0, "Sb": 6.0, "Te": 59.0}, "method": "One cell of this glass, which learned potentials quenched from the melt and DFT then relaxed. One cell's values scatter about the glass's. The melts were cooled under a load, which was chosen to bring six trial glasses near their measured densities. So fast a quench leaves more disorder than a real glass has, and the composition may really crystallise or unmix. The cells were relaxed in r²SCAN+rVV10 at one k-point, without spin, first by VASP and then more tightly by our DFT code, which moved this cell's atoms by up to 0.07 Å. The density, the neighbours, the spectrum and HSE06's levels are our DFT code's, of the cells as it left them. The moduli, the formation energy and any dielectric constant are VASP's, of the cells as VASP had left them. A cell counts as relaxed if no force is over 0.15 eV/Å. A learned potential proposes how the ions follow a strain or a field, and directions in which it slides are pinned. That can leave one cell's modulus a fifth too high. The moduli are Voigt's averages, an upper bound. Neighbours are counted within 0.4 Å of the sum of their covalent radii but not across four-membered rings, and their means are over the atoms. The mean bond length averages each kind of bond's median. The formation energy is from the elements' crystals and molecules, whose runs had their own cutoff and k-meshes, with no correction. The electrons' responses are plain r²SCAN's. The spectrum is our DFT code's, of independent electrons on a 2×2×2 mesh, with the empty bands raised by HSE06's shift. Tauc's line is fitted where α is 100,000 to 400,000 per cm. The index is at 1550 nm, from that spectrum alone. The index leaves out the defects' absorption, below the Tauc gap or under 0.25 eV in r²SCAN. A nearly gapless cell's index can be a fifth from the others'. In plain r²SCAN this cell's gap is 0.32 eV at Γ, but 0.21 eV on the spectrum's mesh, so a gap at Γ overstates its band gap.", "check_against_measurements": {"summary": "Against measurements on chalcogenide films and glasses, this method's mean error, and its root-mean-square error in a change, were: density 3% low and 4% (32 cases, and 1 with no value); Young's modulus 14% low and 20% (32 cases); index 7% high and 11% (18 cases); dielectric constant κ 4% high and 24% (8 cases, and 2 with no value); Tauc gap 22% low and 29% (27 cases). Over amorphous materials of all sorts, they were 1% high and 2% for 50 bond lengths, and 1% high and 13% for 53 coordination numbers. Between like materials the Tauc gap did no better than predicting no change. There were too few cases to judge dielectric constant κ. No formation energy or thermal conductivity was compared. The check didn't have our DFT code's relaxation, spectra and levels, so the errors with those are untested.", "properties": {"density": {"bar": "met", "least_change_taken_as_resolved": "10%"}, "Young's modulus": {"bar": "missed, with an error in a change of 20%, against a bar of 13% and 44% for predicting no change", "least_change_taken_as_resolved": "22%"}, "refractive index": {"bar": "missed, with an error in a change of 11%, against a bar of 3.5% and 22% for predicting no change", "least_change_taken_as_resolved": "13%"}, "mean bond length": {"bar": "missed, with an error in a change of 2.7% among films, against a bar of 2% and 22% for predicting no change", "least_change_taken_as_resolved": "4%"}, "mean coordination number": {"bar": "missed, with an error in a change of 13% (15% among films), against a bar of 10% and 69% for predicting no change", "least_change_taken_as_resolved": "17%"}}, "failed": {"Tauc gap, between like materials": "an error in a change of 29%, against a bar of 9% and 24% for predicting no change"}}, "atoms_in_the_cell": {"Ge": 35, "Sb": 6, "Te": 59}, "density_g_per_cm3": 5.433, "youngs_modulus_gpa": null, "mean_coordination": 2.92, "mean_bond_length_angstrom": 2.706, "formation_energy_ev_per_atom": 0.039, "refractive_index": 4.705, "tauc_gap_ev": 0.312, "bulk_modulus_gpa": null, "shear_modulus_gpa": null, "hse06_gap_between_levels_at_gamma_ev": 0.501, "failures": ["It gave no response to a field. As VASP had left it, its gap in r²SCAN is under 0.25 eV, which is too narrow for a finite field."], "structure_from_the_learned_potential": {"cubic_cell_side_angstrom": 14.854, "positions_angstrom": {"Ge": [[8.587, 11.365, 2.718], [9.622, 12.887, 10.728], [8.125, 0.58, 1.061], [6.816, 4.37, 1.142], [8.123, 4.077, 13.921], [3.418, 1.625, 5.482], [4.926, 6.186, 13.442], [6.298, 0.634, 8.202], [14.191, 11.516, 11.472], [2.566, 10.807, 1.702], [4.007, 9.109, 10.297], [1.027, 3.799, 3.304], [13.825, 1.993, 10.095], [11.43, 0.841, 7.677], [11.396, 5.546, 9.555], [2.73, 5.175, 6.181], [4.188, 8.41, 12.669], [10.688, 3.206, 1.639], [13.629, 11.817, 4.183], [12.41, 11.693, 7.916], [14.122, 11.869, 0.654], [13.761, 2.011, 0.477], [13.281, 5.914, 1.117], [1.964, 12.803, 3.202], [1.432, 4.385, 14.612], [13.791, 0.57, 13.11], [6.746, 13.977, 12.861], [5.309, 2.309, 13.377], [11.411, 8.985, 12.318], [7.503, 9.801, 11.992], [11.377, 9.196, 1.525], [5.696, 12.86, 4.363], [1.576, 10.999, 12.439], [8.944, 12.576, 6.674], [5.312, 3.702, 8.213]], "Sb": [[9.117, 4.313, 6.904], [13.23, 4.082, 6.934], [6.574, 9.427, 5.323], [9.282, 7.149, 3.711], [1.342, 10.294, 6.998], [4.101, 7.357, 6.997]], "Te": [[6.144, 6.104, 8.638], [3.207, 11.576, 10.527], [9.757, 10.846, 13.221], [5.261, 11.939, 6.84], [5.988, 2.222, 10.221], [14.522, 13.963, 2.361], [0.981, 0.984, 11.431], [4.012, 14.272, 7.696], [12.765, 12.879, 13.21], [0.769, 1.44, 4.756], [1.595, 2.106, 1.022], [7.883, 12.891, 0.141], [14.32, 1.403, 7.499], [2.341, 8.888, 4.838], [1.151, 12.872, 5.734], [0.15, 9.891, 2.55], [3.174, 4.376, 12.67], [13.414, 9.702, 6.503], [10.129, 10.875, 8.947], [6.249, 6.803, 4.457], [5.607, 10.123, 13.934], [4.007, 14.53, 3.241], [8.08, 13.898, 4.144], [10.658, 2.313, 5.577], [11.783, 1.428, 11.594], [1.197, 6.328, 1.458], [12.911, 3.813, 2.905], [2.717, 3.295, 8.008], [11.459, 11.717, 2.152], [10.602, 4.717, 14.337], [8.797, 14.675, 8.501], [13.308, 9.242, 10.572], [10.179, 6.859, 11.45], [11.589, 13.414, 6.044], [12.997, 8.694, 14.38], [1.79, 12.581, 14.512], [9.367, 9.862, 5.037], [9.797, 3.466, 9.544], [1.701, 8.569, 13.374], [3.719, 4.098, 3.997], [2.213, 7.604, 9.137], [11.182, 6.544, 7.147], [10.845, 0.635, 1.461], [5.746, 10.679, 2.89], [8.572, 4.063, 3.085], [12.266, 7.59, 3.361], [6.522, 2.381, 6.23], [14.206, 13.014, 9.317], [4.296, 14.685, 13.136], [0.261, 5.85, 5.654], [5.494, 6.616, 1.119], [7.007, 5.478, 12.042], [13.959, 4.776, 9.714], [8.246, 1.48, 13.227], [6.969, 12.246, 10.803], [6.208, 9.351, 8.962], [8.882, 8.485, 1.182], [13.946, 4.159, 13.558], [5.201, 2.399, 1.246]]}}, "structure_relaxed_by_dft": {"cubic_cell_side_angstrom": 14.89, "positions_angstrom": {"Ge": [[8.719, 11.391, 2.78], [9.689, 12.952, 10.648], [8.073, 0.627, 0.944], [6.809, 4.514, 1.16], [8.21, 4.224, 14.05], [3.326, 1.611, 5.523], [4.893, 6.26, 13.515], [6.151, 0.415, 8.259], [14.32, 11.574, 11.447], [2.697, 10.939, 1.685], [4.038, 9.077, 10.321], [1.111, 3.684, 3.215], [13.828, 2.028, 10.13], [11.429, 0.769, 7.76], [11.243, 5.538, 9.619], [2.621, 5.112, 6.195], [4.235, 8.486, 12.709], [10.689, 3.419, 1.696], [13.707, 11.827, 4.098], [12.437, 11.666, 7.934], [14.341, 11.954, 0.562], [13.845, 1.935, 0.564], [13.355, 5.949, 1.135], [2.057, 12.903, 3.203], [1.453, 4.39, 14.613], [13.945, 0.579, 13.185], [7.001, 14.024, 12.726], [5.417, 2.297, 13.407], [11.417, 9.198, 12.261], [7.673, 9.822, 12.076], [11.436, 9.195, 1.46], [5.749, 12.854, 4.403], [1.685, 11.103, 12.404], [8.969, 12.624, 6.726], [5.192, 3.569, 8.246]], "Sb": [[9.002, 4.194, 6.9], [13.185, 4.129, 6.937], [6.743, 9.49, 5.491], [9.361, 7.126, 3.751], [1.31, 10.267, 6.865], [4.035, 7.238, 7.038]], "Te": [[6.007, 6.012, 8.695], [3.285, 11.584, 10.428], [9.733, 11.061, 13.42], [5.167, 11.885, 6.826], [5.559, 1.98, 10.265], [14.609, 13.998, 2.341], [1.003, 0.99, 11.35], [3.812, 14.192, 7.617], [12.901, 12.859, 13.288], [0.725, 1.406, 4.725], [1.67, 2.079, 0.991], [7.853, 12.88, 0.158], [14.23, 1.396, 7.576], [2.261, 8.949, 4.592], [1.181, 12.876, 5.73], [0.27, 9.941, 2.459], [3.089, 4.566, 12.638], [13.407, 9.719, 6.41], [10.198, 10.833, 8.987], [6.502, 6.863, 4.621], [5.711, 10.199, 13.921], [4.099, 14.599, 3.293], [8.134, 13.925, 4.217], [10.659, 2.241, 5.647], [11.856, 1.361, 11.678], [1.222, 6.298, 1.456], [12.944, 3.854, 2.943], [2.595, 3.261, 8.041], [11.568, 11.722, 2.142], [10.615, 5.051, 14.528], [8.759, 14.742, 8.606], [13.462, 9.261, 10.608], [10.093, 7.083, 11.356], [11.564, 13.431, 6.093], [12.981, 8.658, 14.316], [1.898, 12.69, 14.485], [9.528, 9.9, 5.122], [9.681, 3.424, 9.572], [1.733, 8.693, 13.392], [3.74, 4.11, 4.025], [2.203, 7.575, 9.168], [11.008, 6.443, 7.152], [10.738, 0.85, 1.457], [5.896, 10.618, 3.02], [8.532, 4.146, 3.171], [12.42, 7.595, 3.273], [6.408, 2.176, 6.278], [14.151, 13.115, 9.339], [4.517, 14.637, 13.151], [0.178, 5.897, 5.686], [5.359, 6.697, 1.17], [7.041, 5.607, 12.194], [13.857, 4.785, 9.77], [8.216, 1.648, 13.238], [7.088, 12.167, 10.752], [6.288, 9.11, 9.057], [8.877, 8.57, 1.282], [14.008, 4.007, 13.598], [5.259, 2.463, 1.24]]}}, "structure_as_vasp_had_left_it": {"cubic_cell_side_angstrom": 14.902, "positions_angstrom": {"Ge": [[8.725, 11.421, 2.77], [9.708, 12.927, 10.689], [8.081, 0.625, 0.955], [6.809, 4.501, 1.168], [8.211, 4.225, 14.069], [3.344, 1.614, 5.538], [4.899, 6.253, 13.519], [6.172, 0.437, 8.251], [14.334, 11.59, 11.472], [2.682, 10.908, 1.74], [4.021, 9.076, 10.321], [1.109, 3.684, 3.219], [13.824, 2.033, 10.145], [11.437, 0.779, 7.788], [11.254, 5.545, 9.628], [2.622, 5.132, 6.178], [4.234, 8.478, 12.709], [10.698, 3.413, 1.703], [13.711, 11.832, 4.127], [12.453, 11.681, 7.939], [14.388, 11.983, 0.587], [13.85, 1.934, 0.581], [13.374, 5.954, 1.119], [2.059, 12.902, 3.237], [1.458, 4.383, 14.631], [13.929, 0.576, 13.207], [7.008, 14.035, 12.717], [5.42, 2.292, 13.396], [11.44, 9.184, 12.265], [7.677, 9.798, 12.049], [11.432, 9.216, 1.459], [5.76, 12.87, 4.404], [1.691, 11.11, 12.428], [8.978, 12.638, 6.743], [5.218, 3.604, 8.237]], "Sb": [[9.001, 4.211, 6.906], [13.188, 4.14, 6.947], [6.724, 9.494, 5.469], [9.356, 7.15, 3.743], [1.316, 10.262, 6.893], [4.045, 7.261, 7.01]], "Te": [[6.044, 6.05, 8.702], [3.279, 11.591, 10.433], [9.764, 11.043, 13.375], [5.193, 11.89, 6.834], [5.536, 1.987, 10.258], [14.637, 14.026, 2.369], [0.984, 0.987, 11.376], [3.837, 14.207, 7.629], [12.905, 12.856, 13.321], [0.729, 1.403, 4.745], [1.671, 2.066, 0.995], [7.855, 12.899, 0.144], [14.25, 1.406, 7.588], [2.315, 8.954, 4.63], [1.183, 12.883, 5.765], [0.226, 9.948, 2.459], [3.096, 4.545, 12.649], [13.413, 9.727, 6.405], [10.205, 10.837, 8.978], [6.469, 6.86, 4.605], [5.725, 10.187, 13.915], [4.097, 14.606, 3.295], [8.147, 13.945, 4.206], [10.69, 2.264, 5.665], [11.843, 1.365, 11.69], [1.235, 6.301, 1.459], [12.954, 3.865, 2.947], [2.612, 3.288, 8.033], [11.568, 11.743, 2.16], [10.622, 5.041, 14.535], [8.766, 14.756, 8.633], [13.477, 9.278, 10.606], [10.083, 7.091, 11.364], [11.579, 13.454, 6.103], [12.994, 8.671, 14.33], [1.934, 12.696, 14.515], [9.518, 9.911, 5.118], [9.688, 3.429, 9.584], [1.735, 8.692, 13.417], [3.744, 4.111, 4.015], [2.199, 7.569, 9.154], [11.017, 6.461, 7.161], [10.76, 0.843, 1.471], [5.89, 10.639, 3.002], [8.539, 4.147, 3.178], [12.396, 7.596, 3.271], [6.426, 2.187, 6.26], [14.161, 13.133, 9.36], [4.509, 14.641, 13.113], [0.173, 5.917, 5.682], [5.385, 6.703, 1.167], [7.041, 5.577, 12.186], [13.868, 4.799, 9.793], [8.233, 1.656, 13.256], [7.096, 12.16, 10.746], [6.282, 9.124, 9.062], [8.875, 8.581, 1.26], [14.013, 4.019, 13.622], [5.242, 2.46, 1.226]]}}, "notes_on_the_results": {"why_null": "Values of youngs_modulus_gpa, bulk_modulus_gpa and shear_modulus_gpa that aren't known to be sound are left out."}, "run_times": ["melt and quench on a learned NEP in LAMMPS, and an anneal on PET-MAD-S 1.6, 6 runs (100 atoms): 1,448 to 1,961 s each on 4 vCPUs (AMD EPYC).", "r²SCAN+rVV10 relaxation in our DFT code, 6 runs (100 atoms): 100 to 203 s each on 8 vCPUs (AMD EPYC, Intel Xeon).", "r²SCAN optical spectrum and HSE06 levels in our DFT code, 6 runs (100 atoms): 142 to 185 s each on 16 vCPUs (AMD EPYC, Intel Xeon)."]}